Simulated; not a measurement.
{"material": "ScSn₂ on InGaAs₂(110)", "family": "metallic compounds on III–V and II–VI semiconductors", "design": {"semiconductor": "InGaAs2", "face": "(110)", "contact": "ScSn2"}, "name": "ScSn₂ on InGaAs₂(110)", "semiconductor": "InGaAs2", "semiconductor_face": "(110)", "contact": "ScSn2", "contact_structure": "relaxed from COD 2003934", "contact_space_group": "I4_1/amd", "spin": "none, so any magnetic order is left out", "terminating_element": null, "segregated_element": null, "method": "Periodic cells of alternating semiconductor and contact, each with two interfaces and its own orientation of the contact, which takes the strain. The learned potential PET-MAD chose each cell's endings and arrangement. Our DFT code then relaxed all but the semiconductor's middle in r²SCAN (PAW, 480 eV). A barrier joins r²SCAN's Fermi level to the bulk's HSE06 band edges through the electrostatic potential in that middle, with spin–orbit coupling in the valence edge. It and the interface energy are means of the cell's two interfaces. The interface energy is against the bulk semiconductor and the strained contact, whose strain energy is the learned potential's, at the chemical potentials given, which are in the middle of any range that is left free, and against the pure element for any added atoms. That with no reservoir has each cell at the potentials that favour it least, of those that the two crystals allow with the difference between the two mixed elements held as given. A relaxation has settled once its forces are under 0.12 eV/Å and the next step promises under 0.03 eV, or once they are under 0.35 eV/Å and two steps have gained under 0.03 eV.", "check_against_measurements": {"summary": "This method failed its comparison with measurements on such contacts. Against 47 published barriers of cleanly laid contacts on III–V crystals, nearly all pure metals and two on an antimony-covered face, it was 0.30 eV off (root mean square), and 0.19 eV too low on average. The difference between two contacts on one crystal was 0.22 eV off, which is worse than the 0.17 eV of predicting none, though the difference between two semiconductors under one metal did beat that. These compounds, the ordered alloys and interface energies are unchecked. So these values are this method's, and aren't known to be a real contact's.", "properties": {}}, "notes": ["arsenic's chemical potential is against its layers as r²SCAN relaxed them, which lie much further apart than in grey arsenic", "every interface is clean and at 0 K; the search lets the outer 3 to 4 Å of each crystal mix, which for a reactive metal can take up most or all of the contact, as that may be only 11 Å thick", "the search is short and can miss the lowest arrangement, and the barriers have no image lowering or band bending", "the k-mesh is shifted to leave out the zone's centre, so states at a band's very edge aren't sampled; a negative barrier means that the Fermi level lies in the band, and its size is rough", "VASP supplied the band edges' small steps from the k-mesh to the true extrema, and the spin–orbit shift", "the two mixed elements' chemical potentials differ as the energies of formation of InAs and GaAs do, or as nearly as the contact allows", "InGaAs₂ is an ordered crystal, which stands for the alloy with equal parts"], "caution": "Some of these results are doubtful; see the notes after them.", "electron_barrier_eV": -0.31, "hole_barrier_eV": 0.83, "hse06_band_gap_eV": 0.52, "interface_energy_J_per_m2": 0.14, "interface_energy_with_no_reservoir_J_per_m2": 0.8, "values_are": "means over the cells", "cells_without_a_result": 0, "barrier_standard_error_eV": 0.11, "barrier_standard_error_is": "from these cells' scatter", "chemical_potentials_against_the_elements_eV": {"In": -0.36, "Ga": -0.49, "As": -0.36, "Sc": -0.85, "Sn": -0.43}, "cells": [{"contact_face": "(001)", "contact_strains_percent": [3.9, -1.2], "area_angstrom2": 73.8, "formula": "As39Ga18In20Sc31Sn48", "electron_barrier_eV": -0.2, "hole_barrier_eV": 0.72, "interface_energy_J_per_m2": 0.24, "rough_electron_barriers_at_the_semiconductors_upper_and_lower_faces_from_the_field_in_its_middle_eV": [0.0, -0.41], "k_mesh": [4, 2, 1], "largest_force_eV_per_angstrom": 0.083, "relaxation_settled": true, "thickest_mixed_layer_angstrom": 0.9, "contact_atoms": 79, "contact_atoms_over_3.6_angstrom_from_the_semiconductors": 62, "structure_from_the_learned_potential": {"lattice_angstrom": [[0.0, 5.92, 0.0], [-12.462, 0.0, 0.0], [-3.055, -0.392, 51.887]], "species": ["Sc", "Sc", "Sc", "Sc", "Sn", "Sn", "Sn", "Sn", "Sn", "Sn", "Sn", "Sn", "Sc", "Sc", "Sc", "Sc", "As", "In", "In", "Sc", "In", "As", "Sc", "As", "Ga", "As", "As", "As", "Ga", "Ga", "As", "As", "In", "In", "In", "As", "Ga", "Ga", "Ga", "As", "As", "As", "As", "In", "As", "In", "As", "In", "Ga", "As", "Ga", "As", "Ga", "As", "As", "In", "As", "In", "As", "In", "Ga", "As", "Ga", "As", "Ga", "As", "As", "In", "As", "In", "As", "In", "Ga", "As", "Ga", "As", "Ga", "As", "As", "As", "As", "In", "In", "In", "Ga", "Ga", "Ga", "As", "As", "As", "As", "As", "Sc", "As", "In", "Sc", "In", "Sc", "Sc", "Sc", "Sn", "Sn", "Sn", "Sn", "Sn", "Sn", "Sn", "Sn", "Sc", "Sc", "Sc", "Sc", "Sn", "Sn", "Sn", "Sn", "Sn", "Sn", "Sn", "Sn", "Sc", "Sc", "Sc", "Sc", "Sn", "Sn", "Sn", "Sn", "Sn", "Sn", "Sn", "Sn", "Sc", "Sc", "Sc", "Sc", "Sn", "Sn", "Sn", "Sn", "Sn", "Sn", "Sn", "Sn", "Sc", "Sc", "Sc", "Sc", "Sn", "Sn", "Sn", "Sn", "Sn", "Sn", "Sn", "Sn"], "cartesian_positions_angstrom": [[-3.238, 2.436, -19.199], [-0.066, 5.369, -19.196], [-9.368, 2.391, -19.135], [-6.273, 5.395, -19.136], [-0.066, 2.38, -18.776], [-3.209, 5.437, -18.698], [-9.41, 5.362, -18.702], [-6.258, 2.404, -18.556], [-1.709, 3.804, -16.823], [-7.857, 3.928, -16.656], [-10.86, 1.02, -16.641], [-4.634, 0.981, -16.487], [-11.224, 3.995, -16.297], [-1.459, 0.794, -16.156], [-4.693, 3.976, -16.087], [-7.763, 0.942, -15.959], [-0.426, 5.213, -13.969], [-9.608, 3.027, -14.004], [-1.535, 2.808, -13.904], [-10.388, 6.043, -13.801], [-6.627, 2.824, -13.751], [-7.886, 5.222, -13.584], [-4.086, 1.198, -13.567], [-4.116, 4.181, -13.44], [-0.088, 5.96, -11.536], [-10.383, 1.515, -11.54], [-2.184, 1.339, -11.507], [-6.099, 1.387, -11.435], [-8.247, 6.057, -11.318], [-4.156, 5.612, -11.246], [-0.023, 4.574, -9.451], [-8.29, 4.562, -9.362], [-2.057, 2.9, -9.39], [-10.401, 3.016, -9.354], [-6.216, 2.95, -9.332], [-4.126, 4.476, -9.161], [-12.458, 5.896, -7.285], [-8.316, 5.906, -7.255], [-4.144, 5.976, -7.189], [-10.388, 1.364, -7.316], [-2.047, 1.361, -7.278], [-6.248, 1.353, -7.268], [-8.308, 4.557, -5.193], [-10.385, 2.96, -5.193], [-4.154, 4.557, -5.193], [-6.231, 2.96, -5.193], [-12.462, 4.557, -5.193], [-2.077, 2.96, -5.193], [-8.308, 0.0, -3.116], [-10.385, 1.363, -3.116], [-4.154, 0.0, -3.116], [-6.231, 1.363, -3.116], [-12.462, 0.0, -3.116], [-2.077, 1.363, -3.116], [-8.308, 4.557, -1.038], [-10.385, 2.96, -1.038], [-4.154, 4.557, -1.038], [-6.231, 2.96, -1.038], [-12.462, 4.557, -1.038], [-2.077, 2.96, -1.038], [-8.308, 0.0, 1.038], [-10.385, 1.363, 1.038], [-4.154, 0.0, 1.038], [-6.231, 1.363, 1.038], [-12.462, 0.0, 1.038], [-2.077, 1.363, 1.038], [-8.308, 4.557, 3.116], [-10.385, 2.96, 3.116], [-4.154, 4.557, 3.116], [-6.231, 2.96, 3.116], [-12.462, 4.557, 3.116], [-2.077, 2.96, 3.116], [-8.308, 0.0, 5.193], [-10.385, 1.363, 5.193], [-4.154, 0.0, 5.193], [-6.231, 1.363, 5.193], [-12.462, 0.0, 5.193], [-2.077, 1.363, 5.193], [-8.38, 4.47, 7.14], [-4.155, 4.522, 7.19], [-12.428, 4.511, 7.272], [-6.25, 2.954, 7.297], [-2.07, 2.933, 7.321], [-10.417, 2.82, 7.421], [-8.281, 5.858, 9.083], [-4.222, 5.932, 9.174], [-12.384, 5.822, 9.34], [-6.294, 1.426, 9.431], [-2.03, 1.288, 9.428], [-10.348, 1.395, 9.75], [-7.944, 4.417, 11.006], [-4.314, 4.386, 11.064], [-8.09, 1.76, 11.519], [-0.004, 4.764, 11.554], [-2.244, 2.875, 11.712], [-2.475, 5.909, 12.182], [-5.157, 1.888, 12.29], [-12.017, 1.728, 12.367], [-9.964, 4.825, 12.548], [-6.152, 4.874, 12.912], [-7.872, 0.641, 14.588], [-8.105, 3.506, 14.77], [-1.701, 3.686, 14.793], [-11.11, 3.395, 14.866], [-1.341, 0.707, 14.864], [-4.342, 0.413, 14.878], [-10.815, 0.489, 14.903], [-4.718, 3.355, 14.995], [0.013, 4.994, 17.225], [-9.304, 1.988, 17.145], [-6.323, 5.065, 17.035], [-3.053, 2.038, 17.164], [-3.1, 4.989, 17.704], [0.021, 2.042, 17.738], [-9.344, 4.961, 17.703], [-6.211, 2.081, 17.633], [-1.54, 3.504, 19.778], [-10.894, 0.547, 19.76], [-7.767, 3.484, 19.72], [-4.697, 0.575, 19.7], [-1.571, 0.545, 20.229], [-10.871, 3.508, 20.226], [-7.785, 0.524, 20.227], [-4.677, 3.533, 20.183], [-6.232, 4.985, 22.578], [-3.104, 2.027, 22.575], [-0.001, 4.998, 22.581], [-9.326, 2.033, 22.585], [-3.125, 4.985, 22.586], [0.017, 2.038, 22.594], [-9.348, 4.992, 22.596], [-6.209, 2.025, 22.584], [-4.665, 0.542, 24.948], [-1.552, 3.503, 24.94], [-10.895, 0.542, 24.948], [-7.776, 3.502, 24.947], [-4.667, 3.502, 25.454], [-1.55, 0.542, 25.45], [-10.898, 3.503, 25.456], [-7.784, 0.54, 25.447], [-3.108, 4.986, 27.487], [0.008, 2.023, 27.49], [-9.343, 4.989, 27.494], [-6.232, 2.02, 27.487], [-6.236, 4.979, 27.982], [-3.105, 2.027, 27.991], [0.017, 4.984, 28.005], [-9.348, 2.029, 27.981], [-4.655, 0.517, 30.317], [-1.535, 3.516, 30.344], [-10.873, 0.538, 30.358], [-7.788, 3.512, 30.336], [-4.663, 3.475, 30.36], [-1.524, 0.557, 30.363], [-10.884, 3.496, 30.391], [-7.774, 0.55, 30.35]]}, "structure_relaxed_in_r2scan": {"lattice_angstrom": [[0.0, 5.92, 0.0], [-12.462, 0.0, 0.0], [-3.04, -0.38, 51.835]], "species": ["Sc", "Sc", "Sc", "Sc", "Sn", "Sn", "Sn", "Sn", "Sn", "Sn", "Sn", "Sn", "Sc", "Sc", "Sc", "Sc", "As", "In", "In", "Sc", "In", "As", "Sc", "As", "Ga", "As", "As", "As", "Ga", "Ga", "As", "As", "In", "In", "In", "As", "Ga", "Ga", "Ga", "As", "As", "As", "As", "In", "As", "In", "As", "In", "Ga", "As", "Ga", "As", "Ga", "As", "As", "In", "As", "In", "As", "In", "Ga", "As", "Ga", "As", "Ga", "As", "As", "In", "As", "In", "As", "In", "Ga", "As", "Ga", "As", "Ga", "As", "As", "As", "As", "In", "In", "In", "Ga", "Ga", "Ga", "As", "As", "As", "As", "As", "Sc", "As", "In", "Sc", "In", "Sc", "Sc", "Sc", "Sn", "Sn", "Sn", "Sn", "Sn", "Sn", "Sn", "Sn", "Sc", "Sc", "Sc", "Sc", "Sn", "Sn", "Sn", "Sn", "Sn", "Sn", "Sn", "Sn", "Sc", "Sc", "Sc", "Sc", "Sn", "Sn", "Sn", "Sn", "Sn", "Sn", "Sn", "Sn", "Sc", "Sc", "Sc", "Sc", "Sn", "Sn", "Sn", "Sn", "Sn", "Sn", "Sn", "Sn", "Sc", "Sc", "Sc", "Sc", "Sn", "Sn", "Sn", "Sn", "Sn", "Sn", "Sn", "Sn"], "cartesian_positions_angstrom": [[-3.239, 2.443, -19.193], [-0.078, 5.357, -19.169], [-9.404, 2.422, -19.143], [-6.284, 5.358, -19.155], [-0.088, 2.378, -18.797], [-3.246, 5.442, -18.708], [-9.41, 5.386, -18.703], [-6.282, 2.368, -18.601], [-1.72, 3.851, -16.827], [-7.835, 3.898, -16.675], [-10.857, 1.044, -16.624], [-4.612, 1.024, -16.471], [-11.242, 4.01, -16.284], [-1.438, 0.84, -16.137], [-4.689, 4.012, -16.053], [-7.776, 0.902, -15.954], [-0.428, 5.249, -13.977], [-9.586, 3.004, -14.039], [-1.596, 2.904, -13.903], [-10.348, 6.016, -13.804], [-6.673, 2.74, -13.767], [-7.858, 5.202, -13.559], [-4.054, 1.272, -13.578], [-4.139, 4.208, -13.366], [-0.087, 5.993, -11.558], [-10.374, 1.51, -11.546], [-2.209, 1.33, -11.478], [-6.064, 1.373, -11.412], [-8.226, 6.058, -11.324], [-4.145, 5.581, -11.217], [-0.025, 4.589, -9.46], [-8.283, 4.56, -9.356], [-2.048, 2.899, -9.39], [-10.403, 3.017, -9.38], [-6.208, 2.944, -9.336], [-4.121, 4.459, -9.116], [-12.457, 5.891, -7.305], [-8.318, 5.902, -7.27], [-4.141, 5.981, -7.197], [-10.39, 1.37, -7.318], [-2.041, 1.364, -7.27], [-6.252, 1.351, -7.261], [-8.308, 4.557, -5.193], [-10.385, 2.96, -5.193], [-4.154, 4.557, -5.193], [-6.231, 2.96, -5.193], [-12.462, 4.557, -5.193], [-2.077, 2.96, -5.193], [-8.308, 0.0, -3.116], [-10.385, 1.363, -3.116], [-4.154, 0.0, -3.116], [-6.231, 1.363, -3.116], [-12.462, 0.0, -3.116], [-2.077, 1.363, -3.116], [-8.308, 4.557, -1.038], [-10.385, 2.96, -1.038], [-4.154, 4.557, -1.038], [-6.231, 2.96, -1.038], [-12.462, 4.557, -1.038], [-2.077, 2.96, -1.038], [-8.308, 0.0, 1.038], [-10.385, 1.363, 1.038], [-4.154, 0.0, 1.038], [-6.231, 1.363, 1.038], [-12.462, 0.0, 1.038], [-2.077, 1.363, 1.038], [-8.308, 4.557, 3.116], [-10.385, 2.96, 3.116], [-4.154, 4.557, 3.116], [-6.231, 2.96, 3.116], [-12.462, 4.557, 3.116], [-2.077, 2.96, 3.116], [-8.308, 0.0, 5.193], [-10.385, 1.363, 5.193], [-4.154, 0.0, 5.193], [-6.231, 1.363, 5.193], [-12.462, 0.0, 5.193], [-2.077, 1.363, 5.193], [-8.372, 4.476, 7.124], [-4.146, 4.528, 7.188], [-12.422, 4.516, 7.247], [-6.246, 2.964, 7.29], [-2.06, 2.94, 7.338], [-10.408, 2.837, 7.43], [-8.283, 5.866, 9.079], [-4.234, 5.934, 9.193], [-12.359, 5.818, 9.335], [-6.301, 1.425, 9.378], [-2.011, 1.284, 9.418], [-10.331, 1.402, 9.707], [-7.953, 4.431, 10.995], [-4.331, 4.372, 11.086], [-7.99, 1.804, 11.516], [-0.01, 4.793, 11.55], [-2.3, 2.837, 11.727], [-2.522, 5.86, 12.266], [-5.161, 1.884, 12.423], [-12.089, 1.754, 12.406], [-9.966, 4.847, 12.568], [-6.191, 4.891, 12.955], [-7.94, 0.612, 14.64], [-8.064, 3.481, 14.717], [-1.629, 3.694, 14.824], [-11.052, 3.411, 14.89], [-1.378, 0.72, 14.889], [-4.361, 0.412, 14.955], [-10.878, 0.486, 14.882], [-4.669, 3.36, 15.008], [0.007, 5.006, 17.237], [-9.32, 1.988, 17.117], [-6.322, 5.002, 17.032], [-3.049, 2.018, 17.189], [-3.103, 4.972, 17.731], [0.015, 2.046, 17.759], [-9.358, 4.958, 17.698], [-6.226, 2.033, 17.648], [-1.546, 3.489, 19.781], [-10.89, 0.544, 19.742], [-7.766, 3.488, 19.691], [-4.705, 0.561, 19.709], [-1.564, 0.53, 20.243], [-10.878, 3.502, 20.259], [-7.796, 0.534, 20.24], [-4.675, 3.515, 20.227], [-6.227, 4.981, 22.574], [-3.116, 2.024, 22.583], [0.006, 4.995, 22.593], [-9.332, 2.029, 22.577], [-3.119, 4.988, 22.574], [0.016, 2.032, 22.582], [-9.338, 4.992, 22.575], [-6.218, 2.019, 22.57], [-4.672, 0.545, 24.912], [-1.555, 3.506, 24.915], [-10.883, 0.545, 24.92], [-7.779, 3.503, 24.912], [-4.663, 3.506, 25.441], [-1.553, 0.544, 25.446], [-10.897, 3.505, 25.441], [-7.783, 0.541, 25.445], [-3.108, 4.992, 27.47], [0.01, 2.02, 27.47], [-9.338, 4.982, 27.477], [-6.223, 2.019, 27.467], [-6.236, 4.978, 27.986], [-3.105, 2.028, 27.999], [0.022, 4.986, 28.002], [-9.337, 2.023, 27.991], [-4.668, 0.518, 30.301], [-1.538, 3.513, 30.303], [-10.883, 0.539, 30.322], [-7.791, 3.506, 30.297], [-4.67, 3.484, 30.344], [-1.536, 0.551, 30.352], [-10.891, 3.499, 30.369], [-7.785, 0.543, 30.334]]}}, {"contact_face": "(001)", "contact_strains_percent": [-2.0, -6.9], "area_angstrom2": 98.4, "formula": "As52Ga24In28Sc39Sn60", "electron_barrier_eV": -0.43, "hole_barrier_eV": 0.94, "interface_energy_J_per_m2": 0.04, "k_mesh": [4, 2, 1], "largest_force_eV_per_angstrom": 0.078, "relaxation_settled": true, "thickest_mixed_layer_angstrom": 0.2, "contact_atoms": 99, "contact_atoms_over_3.6_angstrom_from_the_semiconductors": 76, "structure_from_the_learned_potential": {"lattice_angstrom": [[8.308, 0.0, 0.0], [0.0, 11.84, 0.0], [2.145, 3.456, 49.795]], "species": ["Sn", "Sn", "Sn", "Sn", "Sn", "Sn", "Sn", "Sn", "Sn", "Sn", "Sn", "Sn", "Sc", "Sc", "Sc", "Sc", "Sc", "Sc", "In", "Sc", "Sc", "In", "As", "In", "In", "As", "As", "As", "As", "As", "Ga", "Ga", "Ga", "As", "Ga", "As", "As", "As", "As", "As", "In", "In", "In", "In", "Ga", "Ga", "Ga", "Ga", "As", "As", "As", "As", "As", "In", "As", "In", "As", "In", "As", "In", "Ga", "As", "Ga", "As", "Ga", "As", "Ga", "As", "As", "In", "As", "In", "As", "In", "As", "In", "Ga", "As", "Ga", "As", "Ga", "As", "Ga", "As", "As", "In", "As", "In", "As", "In", "As", "In", "Ga", "As", "Ga", "As", "Ga", "As", "Ga", "As", "As", "As", "As", "As", "In", "In", "In", "In", "Ga", "Ga", "Ga", "Ga", "As", "As", "As", "As", "As", "As", "In", "In", "As", "As", "In", "In", "Sc", "Sc", "Sc", "Sc", "Sc", "Sc", "Sc", "Sn", "Sn", "Sn", "Sn", "Sn", "Sn", "Sn", "Sn", "Sn", "Sn", "Sn", "Sn", "Sc", "Sc", "Sc", "Sc", "Sc", "Sc", "Sn", "Sn", "Sn", "Sn", "Sn", "Sn", "Sn", "Sn", "Sn", "Sn", "Sn", "Sn", "Sc", "Sc", "Sc", "Sc", "Sc", "Sc", "Sn", "Sn", "Sn", "Sn", "Sn", "Sn", "Sn", "Sn", "Sn", "Sn", "Sn", "Sn", "Sc", "Sc", "Sc", "Sc", "Sc", "Sc", "Sn", "Sn", "Sn", "Sn", "Sn", "Sn", "Sn", "Sn", "Sn", "Sn", "Sn", "Sn", "Sc", "Sc", "Sc", "Sc", "Sc", "Sc"], "cartesian_positions_angstrom": [[6.154, 8.492, -18.907], [6.152, 4.586, -18.885], [2.003, 8.506, -18.872], [6.151, 0.659, -18.872], [1.996, 0.669, -18.864], [1.993, 4.544, -18.813], [6.176, 10.471, -16.844], [2.036, 10.499, -16.814], [6.184, 6.549, -16.75], [2.026, 6.557, -16.738], [6.175, 2.62, -16.736], [1.994, 2.546, -16.635], [4.092, 4.577, -16.285], [8.258, 4.558, -16.251], [8.222, 0.54, -16.156], [8.262, 8.559, -16.145], [4.135, 0.551, -16.096], [4.113, 8.564, -16.105], [6.181, 1.35, -13.965], [6.271, 6.136, -13.854], [1.961, 6.156, -13.844], [3.022, 2.127, -13.797], [8.294, 10.914, -13.717], [6.265, 9.163, -13.791], [2.029, 9.178, -13.786], [4.156, 10.792, -13.654], [4.115, 4.659, -13.517], [8.274, 4.458, -13.504], [6.232, 7.412, -11.516], [2.023, 7.422, -11.507], [8.279, 5.88, -11.418], [4.121, 5.992, -11.377], [0.033, 11.835, -11.394], [2.131, 1.335, -11.44], [4.166, 11.752, -11.302], [6.235, 1.294, -11.36], [4.148, 4.587, -9.353], [0.016, 4.562, -9.347], [0.029, 10.474, -9.338], [4.16, 10.406, -9.28], [2.094, 2.967, -9.405], [6.229, 3.01, -9.385], [6.269, 8.893, -9.294], [2.066, 8.873, -9.273], [0.001, 11.862, -7.251], [0.002, 5.903, -7.249], [4.155, 11.856, -7.242], [4.162, 5.914, -7.249], [6.228, 1.388, -7.31], [2.081, 1.386, -7.305], [6.244, 7.26, -7.271], [2.077, 7.247, -7.257], [0.0, 10.478, -5.193], [6.231, 8.88, -5.193], [0.0, 4.557, -5.193], [6.231, 2.96, -5.193], [4.154, 10.478, -5.193], [2.077, 8.88, -5.193], [4.154, 4.557, -5.193], [2.077, 2.96, -5.193], [0.0, 0.0, -3.116], [6.231, 7.283, -3.116], [0.0, 5.92, -3.116], [6.231, 1.363, -3.116], [4.154, 0.0, -3.116], [2.077, 7.283, -3.116], [4.154, 5.92, -3.116], [2.077, 1.363, -3.116], [0.0, 10.478, -1.038], [6.231, 8.88, -1.038], [0.0, 4.557, -1.038], [6.231, 2.96, -1.038], [4.154, 10.478, -1.038], [2.077, 8.88, -1.038], [4.154, 4.557, -1.038], [2.077, 2.96, -1.038], [0.0, 0.0, 1.038], [6.231, 7.283, 1.038], [0.0, 5.92, 1.038], [6.231, 1.363, 1.038], [4.154, 0.0, 1.038], [2.077, 7.283, 1.038], [4.154, 5.92, 1.038], [2.077, 1.363, 1.038], [0.0, 10.478, 3.116], [6.231, 8.88, 3.116], [0.0, 4.557, 3.116], [6.231, 2.96, 3.116], [4.154, 10.478, 3.116], [2.077, 8.88, 3.116], [4.154, 4.557, 3.116], [2.077, 2.96, 3.116], [0.0, 0.0, 5.193], [6.231, 7.283, 5.193], [0.0, 5.92, 5.193], [6.231, 1.363, 5.193], [4.154, 0.0, 5.193], [2.077, 7.283, 5.193], [4.154, 5.92, 5.193], [2.077, 1.363, 5.193], [8.298, 4.523, 7.232], [4.16, 4.522, 7.232], [4.128, 10.479, 7.285], [0.021, 10.479, 7.286], [6.228, 8.941, 7.21], [2.074, 8.862, 7.272], [2.074, 2.933, 7.296], [6.228, 2.911, 7.312], [0.045, 5.969, 9.195], [4.103, 5.967, 9.196], [4.131, 11.761, 9.395], [0.007, 11.761, 9.396], [6.228, 7.364, 9.371], [6.224, 1.265, 9.392], [2.07, 1.326, 9.402], [2.075, 7.348, 9.42], [4.153, 4.535, 11.272], [0.006, 4.533, 11.271], [6.236, 2.777, 11.507], [2.083, 2.834, 11.539], [4.07, 10.644, 11.602], [0.07, 10.642, 11.604], [6.223, 9.105, 11.693], [2.07, 8.808, 11.682], [6.234, 6.093, 11.689], [4.158, 11.914, 14.026], [8.281, 11.915, 14.03], [4.146, 4.131, 13.964], [-0.013, 4.127, 13.966], [4.166, 8.147, 14.008], [8.277, 8.151, 14.008], [2.065, 6.143, 14.231], [2.066, 2.055, 14.326], [6.218, 2.076, 14.376], [6.223, 6.108, 14.58], [2.067, 10.055, 14.688], [6.22, 10.044, 14.785], [2.066, 4.103, 16.413], [2.066, 7.937, 16.574], [6.22, 4.038, 16.572], [6.22, 8.004, 16.778], [2.066, 0.198, 16.76], [6.22, 0.218, 16.809], [4.118, 9.993, 17.268], [4.144, 6.018, 17.248], [4.11, 2.169, 17.28], [8.324, 9.993, 17.267], [8.297, 6.018, 17.247], [8.332, 2.169, 17.28], [2.067, 10.008, 19.641], [2.067, 6.054, 19.637], [2.067, 2.129, 19.692], [6.221, 10.014, 19.649], [6.221, 6.048, 19.673], [6.221, 2.128, 19.699], [8.303, 11.992, 19.716], [8.302, 8.027, 19.709], [8.304, 4.092, 19.685], [4.142, 11.992, 19.717], [4.142, 8.027, 19.71], [4.141, 4.092, 19.685], [2.066, 11.975, 22.085], [2.066, 8.023, 22.085], [2.066, 4.089, 22.092], [6.22, 11.977, 22.081], [6.22, 8.026, 22.079], [6.22, 4.086, 22.092], [8.296, 10.002, 22.763], [8.296, 6.056, 22.772], [8.297, 2.112, 22.771], [4.141, 10.002, 22.761], [4.14, 6.056, 22.771], [4.14, 2.112, 22.77], [2.066, 10.005, 24.821], [2.066, 6.052, 24.832], [2.066, 2.108, 24.827], [6.22, 10.007, 24.82], [6.219, 6.052, 24.825], [6.219, 2.107, 24.824], [8.299, 11.982, 25.5], [8.296, 8.03, 25.487], [8.297, 4.076, 25.503], [4.144, 11.98, 25.503], [4.146, 8.031, 25.485], [4.145, 4.076, 25.504], [2.072, 11.972, 27.885], [2.069, 8.028, 27.87], [2.069, 4.079, 27.888], [6.221, 11.971, 27.881], [6.223, 8.025, 27.877], [6.223, 4.082, 27.887], [8.301, 9.997, 27.891], [8.3, 6.056, 27.896], [8.3, 2.105, 27.94], [4.148, 9.992, 27.907], [4.146, 6.058, 27.899], [4.148, 2.108, 27.946], [2.082, 9.99, 30.307], [2.056, 6.067, 30.284], [2.073, 2.111, 30.351], [6.21, 9.99, 30.307], [6.217, 6.064, 30.314], [6.222, 2.114, 30.347]]}, "structure_relaxed_in_r2scan": {"lattice_angstrom": [[8.308, 0.0, 0.0], [0.0, 11.84, 0.0], [2.137, 3.469, 49.751]], "species": ["Sn", "Sn", "Sn", "Sn", "Sn", "Sn", "Sn", "Sn", "Sn", "Sn", "Sn", "Sn", "Sc", "Sc", "Sc", "Sc", "Sc", "Sc", "In", "Sc", "Sc", "In", "As", "In", "In", "As", "As", "As", "As", "As", "Ga", "Ga", "Ga", "As", "Ga", "As", "As", "As", "As", "As", "In", "In", "In", "In", "Ga", "Ga", "Ga", "Ga", "As", "As", "As", "As", "As", "In", "As", "In", "As", "In", "As", "In", "Ga", "As", "Ga", "As", "Ga", "As", "Ga", "As", "As", "In", "As", "In", "As", "In", "As", "In", "Ga", "As", "Ga", "As", "Ga", "As", "Ga", "As", "As", "In", "As", "In", "As", "In", "As", "In", "Ga", "As", "Ga", "As", "Ga", "As", "Ga", "As", "As", "As", "As", "As", "In", "In", "In", "In", "Ga", "Ga", "Ga", "Ga", "As", "As", "As", "As", "As", "As", "In", "In", "As", "As", "In", "In", "Sc", "Sc", "Sc", "Sc", "Sc", "Sc", "Sc", "Sn", "Sn", "Sn", "Sn", "Sn", "Sn", "Sn", "Sn", "Sn", "Sn", "Sn", "Sn", "Sc", "Sc", "Sc", "Sc", "Sc", "Sc", "Sn", "Sn", "Sn", "Sn", "Sn", "Sn", "Sn", "Sn", "Sn", "Sn", "Sn", "Sn", "Sc", "Sc", "Sc", "Sc", "Sc", "Sc", "Sn", "Sn", "Sn", "Sn", "Sn", "Sn", "Sn", "Sn", "Sn", "Sn", "Sn", "Sn", "Sc", "Sc", "Sc", "Sc", "Sc", "Sc", "Sn", "Sn", "Sn", "Sn", "Sn", "Sn", "Sn", "Sn", "Sn", "Sn", "Sn", "Sn", "Sc", "Sc", "Sc", "Sc", "Sc", "Sc"], "cartesian_positions_angstrom": [[6.156, 8.495, -18.899], [6.163, 4.576, -18.899], [2.007, 8.506, -18.844], [6.159, 0.635, -18.875], [2.004, 0.659, -18.847], [1.996, 4.528, -18.81], [6.174, 10.468, -16.832], [2.025, 10.497, -16.798], [6.171, 6.546, -16.75], [2.024, 6.548, -16.729], [6.185, 2.612, -16.772], [1.99, 2.534, -16.596], [4.092, 4.569, -16.287], [8.254, 4.563, -16.234], [8.209, 0.532, -16.164], [8.256, 8.54, -16.136], [4.137, 0.55, -16.083], [4.102, 8.567, -16.13], [6.149, 1.383, -13.985], [6.301, 6.18, -13.847], [1.924, 6.174, -13.834], [3.144, 2.188, -13.788], [8.292, 10.942, -13.692], [6.275, 9.163, -13.806], [1.98, 9.133, -13.801], [4.116, 10.749, -13.642], [4.131, 4.729, -13.511], [8.26, 4.444, -13.46], [6.222, 7.398, -11.476], [2.013, 7.396, -11.47], [8.267, 5.885, -11.408], [4.115, 6.013, -11.37], [0.025, 11.863, -11.404], [2.132, 1.361, -11.462], [4.16, 11.756, -11.328], [6.228, 1.31, -11.353], [4.145, 4.596, -9.347], [0.013, 4.564, -9.336], [0.028, 10.489, -9.331], [4.154, 10.416, -9.278], [2.096, 2.97, -9.419], [6.223, 3.013, -9.391], [6.268, 8.905, -9.307], [2.061, 8.878, -9.286], [0.002, 11.86, -7.263], [0.001, 5.908, -7.263], [4.154, 11.856, -7.257], [4.161, 5.918, -7.264], [6.228, 1.388, -7.301], [2.08, 1.388, -7.3], [6.243, 7.272, -7.269], [2.076, 7.257, -7.252], [0.0, 10.478, -5.193], [6.231, 8.88, -5.193], [0.0, 4.557, -5.193], [6.231, 2.96, -5.193], [4.154, 10.478, -5.193], [2.077, 8.88, -5.193], [4.154, 4.557, -5.193], [2.077, 2.96, -5.193], [0.0, 0.0, -3.116], [6.231, 7.283, -3.116], [0.0, 5.92, -3.116], [6.231, 1.363, -3.116], [4.154, 0.0, -3.116], [2.077, 7.283, -3.116], [4.154, 5.92, -3.116], [2.077, 1.363, -3.116], [0.0, 10.478, -1.038], [6.231, 8.88, -1.038], [0.0, 4.557, -1.038], [6.231, 2.96, -1.038], [4.154, 10.478, -1.038], [2.077, 8.88, -1.038], [4.154, 4.557, -1.038], [2.077, 2.96, -1.038], [0.0, 0.0, 1.038], [6.231, 7.283, 1.038], [0.0, 5.92, 1.038], [6.231, 1.363, 1.038], [4.154, 0.0, 1.038], [2.077, 7.283, 1.038], [4.154, 5.92, 1.038], [2.077, 1.363, 1.038], [0.0, 10.478, 3.116], [6.231, 8.88, 3.116], [0.0, 4.557, 3.116], [6.231, 2.96, 3.116], [4.154, 10.478, 3.116], [2.077, 8.88, 3.116], [4.154, 4.557, 3.116], [2.077, 2.96, 3.116], [0.0, 0.0, 5.193], [6.231, 7.283, 5.193], [0.0, 5.92, 5.193], [6.231, 1.363, 5.193], [4.154, 0.0, 5.193], [2.077, 7.283, 5.193], [4.154, 5.92, 5.193], [2.077, 1.363, 5.193], [8.298, 4.523, 7.211], [4.159, 4.523, 7.211], [4.125, 10.491, 7.271], [0.023, 10.491, 7.271], [6.229, 8.95, 7.224], [2.074, 8.866, 7.284], [2.074, 2.935, 7.309], [6.228, 2.916, 7.32], [0.042, 5.977, 9.177], [4.104, 5.977, 9.176], [4.131, 11.782, 9.401], [0.012, 11.782, 9.401], [6.227, 7.371, 9.344], [6.226, 1.284, 9.374], [2.072, 1.351, 9.403], [2.073, 7.357, 9.402], [4.145, 4.573, 11.216], [0.004, 4.572, 11.217], [6.229, 2.824, 11.487], [2.076, 2.868, 11.562], [4.062, 10.631, 11.57], [0.077, 10.633, 11.57], [6.224, 9.105, 11.725], [2.068, 8.776, 11.731], [6.229, 6.097, 11.656], [4.157, 11.892, 14.033], [8.284, 11.893, 14.033], [4.14, 4.106, 13.935], [-0.007, 4.106, 13.937], [4.136, 8.145, 14.048], [8.306, 8.144, 14.048], [2.068, 6.114, 14.366], [2.067, 2.024, 14.365], [6.221, 2.05, 14.31], [6.221, 6.1, 14.534], [2.067, 10.066, 14.768], [6.221, 10.039, 14.787], [2.065, 4.062, 16.443], [2.065, 7.944, 16.658], [6.219, 4.002, 16.489], [6.219, 7.98, 16.748], [2.065, 0.193, 16.857], [6.218, 0.235, 16.811], [4.142, 10.007, 17.282], [4.151, 5.984, 17.239], [4.114, 2.16, 17.343], [8.296, 10.007, 17.282], [8.287, 5.984, 17.238], [8.322, 2.159, 17.342], [2.064, 9.998, 19.682], [2.064, 6.044, 19.701], [2.064, 2.125, 19.77], [6.218, 10.009, 19.681], [6.218, 6.043, 19.712], [6.22, 2.117, 19.764], [8.299, 11.986, 19.768], [8.297, 8.016, 19.691], [8.295, 4.085, 19.696], [4.138, 11.987, 19.768], [4.139, 8.015, 19.691], [4.142, 4.084, 19.695], [2.063, 11.977, 22.117], [2.064, 8.02, 22.088], [2.065, 4.083, 22.128], [6.221, 11.975, 22.131], [6.219, 8.023, 22.082], [6.218, 4.083, 22.13], [8.295, 9.992, 22.771], [8.295, 6.059, 22.779], [8.295, 2.111, 22.828], [4.142, 9.995, 22.765], [4.14, 6.059, 22.779], [4.142, 2.109, 22.824], [2.065, 9.993, 24.796], [2.064, 6.056, 24.804], [2.065, 2.109, 24.841], [6.218, 10.0, 24.806], [6.217, 6.054, 24.797], [6.218, 2.105, 24.842], [8.301, 11.97, 25.493], [8.292, 8.02, 25.489], [8.293, 4.088, 25.5], [4.138, 11.967, 25.497], [4.145, 8.027, 25.48], [4.144, 4.086, 25.499], [2.072, 11.967, 27.878], [2.069, 8.026, 27.858], [2.068, 4.079, 27.872], [6.218, 11.969, 27.879], [6.219, 8.025, 27.879], [6.219, 4.083, 27.871], [8.298, 10.001, 27.855], [8.297, 6.048, 27.881], [8.298, 2.108, 27.91], [4.146, 9.994, 27.885], [4.144, 6.051, 27.875], [4.145, 2.11, 27.918], [2.077, 9.993, 30.332], [2.056, 6.068, 30.279], [2.074, 2.116, 30.319], [6.205, 9.988, 30.329], [6.213, 6.064, 30.321], [6.21, 2.126, 30.326]]}}], "notes_on_the_results": {"notes": ["at electron barriers under 0.17 eV the Fermi level is inside r²SCAN's own conduction band, whose electrons may hold the barrier up", "the search could add or remove atoms at the chemical potentials given, as if from a reservoir, and the interface energy includes what that gained; had the two crystals been their only source, with pure elements left over or the alloy's proportions shifted, the same cells would give 0.80 J/m², or less if those elements reacted in turn", "the calculated gap is 0.2 to 0.4 eV narrower than the measured one"]}, "run_times": ["structure search with the learned potential PET-MAD, 2 runs (156 to 203 atoms): 639 to 773 s each on 16 vCPUs (AMD EPYC, Intel Xeon).", "r²SCAN relaxation in our DFT code (156 atoms): 204 s on 16 vCPUs (AMD EPYC).", "r²SCAN single point in our DFT code (156 atoms): 372 s on 60 vCPUs (Intel Xeon).", "r²SCAN relaxation in our DFT code (203 atoms): 196 s on 60 vCPUs (Intel Xeon).", "r²SCAN single point in our DFT code (203 atoms): 216 s on 60 vCPUs (Intel Xeon)."]}